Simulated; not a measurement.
{"molecule": "Fe(chd)(CO)3", "what": "The cross section and rate for the ionisation of tricarbonyl(1,3-cyclohexadiene)iron by electrons, with its polarisability, in the gas", "formula": "C9H8FeO3", "ligands": {"chd": "1,3-cyclohexadiene", "CO": "carbonyl"}, "about": "Each species is calculated as one molecule in vacuum, in its lowest form found. Molecules are chosen to fill series, and some have never been made.", "series": ["The ions of Fe(CO)3L (L neutral), in the gas", "The ions of Fe(chd)(CO)ₙ, in the gas"], "method": {"structure": "The lowest form found of the neutral, a singlet, from starts that the learned potential OrbMol-v2 proposed. It was relaxed in ωB97X-D3(BJ), in PySCF.", "cross_section": "The binary-encounter-Bethe (BEB) model of Kim and Rudd (Phys. Rev. A 50, 3954), a formula with no fitted constant, on the binding and kinetic energies of Hartree–Fock orbitals from PySCF 2.15.1. Those are in def2-TZVP. The level with the largest share (54%) of the orbital that ωB97X-D3(BJ)'s ion lacks is moved to ωB97M-V's vertical ionisation energy, as is any that lies above that, and the others keep Hartree–Fock's energies, which are often too deep. The rates depend strongly on those levels, so they're rougher than the peak. It's the total over all the ions that a collision gives, but leaves out excitation followed by autoionisation. Orbitals of like energies are listed together. Atoms beyond Ne have that basis uncontracted, and SBKJC core potentials, after Huo and Kim (Chem. Phys. Lett. 319, 576). Ionisation from those cores is left out.", "on_G₀W₀'s_levels": "The same sum, on ωB97X-D3(BJ)'s orbitals in that basis, with their binding energies from PySCF's G₀W₀ (density-fitted, by analytic continuation), and with no level moved. Each estimates a band of the photoelectron spectrum, without spin–orbit coupling, though beyond about 20 eV a real band often breaks up into satellites. Levels that DFT puts deeper than 40 eV only keep DFT's energies, and are marked so. A level's make-up is Löwdin's, in the free atoms' orbitals.", "dipole_and_polarisability": "ωB97M-V without its VV10 term, in PySCF, with all electrons in x2c-TZVPPall and diffuse functions. The polarisability is the electronic part alone, from the dipole in small static fields."}, "checks_against_measurements": ["On 1 measured peak cross section of a transition metal's compound, BEB on Hartree–Fock's levels is off by 0.30 Å² (2.0%), but that is too few to judge. BEB on G₀W₀'s levels is off by 9.7%.", "The rates, and the cross sections away from the peak, aren't checked.", "On 23 measured first photoelectron bands of transition metals' compounds (mostly closed shells), G₀W₀ is off by a mean of 0.25 eV (2.6%) and at most 0.7 eV, which passes the limit of 5% that was set beforehand. Their deeper levels aren't checked.", "On 16 measured polarisabilities (of hydrides, halides, three metallocenes and OsO4), ωB97M-V is off by a mean of 0.31 Å³ (3.6%), which passes the limit of 6% that was set beforehand, as do its trends. It had no case like this one, so this counts as unchecked."], "doubts": ["Some of these results are doubtful; see the notes after them."], "vertical_ionisation_energy_eV": {"ωB97M-V": 7.81, "PBE0-D3(BJ)": 7.87, "r²SCAN-D4": 8.04, "B2GP-PLYP-D3(BJ)": 8.75}, "Hartree–Fock_orbitals_[binding_eV,kinetic_eV,electrons]": [[7.8, 55.5, 2, "moved to the ionisation energy"], [9.1, 41.6, 2], [11.5, 56.5, 2], [12.2, 87.9, 4], [12.9, 75.2, 2], [13.2, 64.0, 2], [13.5, 68.4, 2], [13.5, 152.5, 2], [14.9, 40.4, 2], [15.0, 35.9, 2], [15.7, 39.9, 2], [16.3, 35.3, 2], [17.1, 58.0, 4], [17.6, 52.6, 6], [18.0, 50.5, 6], [18.3, 42.6, 2], [19.0, 36.1, 2], [19.4, 50.3, 2], [21.9, 59.9, 2], [22.1, 50.9, 2], [22.2, 67.6, 2], [22.5, 41.0, 2], [22.9, 58.4, 2], [26.8, 39.6, 2], [27.5, 37.9, 2], [30.9, 37.3, 2], [41.3, 77.5, 6], [74.4, 104.0, 6], [114.9, 56.5, 2], [306.9, 436.0, 18], [562.4, 794.4, 6]], "BEB_cross_section_Å²": {"8 eV": 0.0293, "10 eV": 0.494, "12 eV": 1.13, "15 eV": 2.6, "20 eV": 6.23, "30 eV": 13.4, "50 eV": 20.4, "70 eV": 22.7, "100 eV": 23.2, "200 eV": 19.7, "500 eV": 12.2, "1000 eV": 7.61}, "its_peak": {"eV": 90, "Å²": 23.2}, "BEB_rate_coefficient_for_Maxwellian_electrons_m³_per_s": {"kT = 2 eV": {"value": 6.4e-16, "with_the_methods'_highest_and_lowest_ionisation_energies": [4.8e-16, 6.4e-16]}, "kT = 3 eV": {"value": 4.2e-15, "with_the_methods'_highest_and_lowest_ionisation_energies": [3.5e-15, 4.2e-15]}, "kT = 5 eV": {"value": 2.5e-14, "with_the_methods'_highest_and_lowest_ionisation_energies": [2.3e-14, 2.5e-14]}, "kT = 10 eV": {"value": 1.4e-13, "with_the_methods'_highest_and_lowest_ionisation_energies": [1.3e-13, 1.4e-13]}}, "on_G₀W₀'s_levels": {"G₀W₀_levels_[binding_eV,kinetic_eV,electrons,make-up]": [[8.0, 84.4, 2, "46% C 2p, 35% Fe 3d"], [8.4, 127.6, 2, "63% Fe 3d"], [8.6, 153.5, 2, "79% Fe 3d"], [8.8, 126.0, 2, "62% Fe 3d, 23% C 2p"], [9.0, 65.0, 2, "55% C 2p, 23% Fe 3d"], [11.2, 41.4, 2, "77% C 2p"], [12.1, 40.2, 4, "74% C 2p"], [12.8, 33.5, 2, "60% C 2p, 32% H 1s"], [13.9, 37.9, 4, "72% C 2p"], [14.3, 47.0, 2, "57% C 2p"], [14.5, 64.1, 2, "28% O 2p, 26% C 2p"], [14.7, 48.4, 2, "47% C 2p"], [15.0, 56.0, 2, "45% O 2p, 36% C 2p"], [15.6, 54.6, 6, "62% O 2p, 30% C 2p"], [15.8, 51.4, 4, "53% O 2p, 36% C 2p"], [16.0, 44.3, 2, "46% C 2p, 40% O 2p"], [16.3, 49.0, 2, "37% O 2p, 36% C 2p"], [16.7, 37.1, 2, "35% H 1s, 35% C 2p"], [17.4, 29.1, 2, "62% C 2p, 25% H 1s"], [18.6, 71.4, 4, "52% O 2p"], [19.0, 56.7, 2, "29% C 2s, 29% O 2p"], [20.0, 38.8, 4, "42% C 2p, 34% C 2s"], [23.3, 40.9, 2, "59% C 2s, 24% C 2p"], [24.0, 39.0, 2, "57% C 2s, 24% C 2p"], [26.5, 38.1, 2, "66% C 2s"], [34.5, 78.6, 6, "57% O 2s"], [63.5, 103.5, 6, "98% Fe 3p", "DFT's"], [98.9, 56.2, 2, "94% Fe 3s", "DFT's"], [281.0, 435.4, 18, "99% C 1s", "DFT's"], [525.1, 793.7, 6, "100% O 1s", "DFT's"]], "BEB_cross_section_Å²": {"8 eV": 0.00297, "10 eV": 0.604, "12 eV": 1.5, "15 eV": 3.62, "20 eV": 8.93, "30 eV": 17.6, "50 eV": 25.5, "70 eV": 27.8, "100 eV": 27.9, "200 eV": 23.4, "500 eV": 14.4, "1000 eV": 8.92}, "its_peak": {"eV": 85, "Å²": 28.1}, "BEB_rate_coefficient_for_Maxwellian_electrons_m³_per_s": {"kT = 2 eV": 8.4e-16, "kT = 3 eV": 5.7e-15, "kT = 5 eV": 3.5e-14, "kT = 10 eV": 1.8e-13}, "agreement": "Its first level, at 7.97 eV, is 2% above ωB97M-V's vertical ionisation energy. Its peak is 21% above that on Hartree–Fock's levels, and its rate at kT = 3 eV is 36% above theirs."}, "in_ωB97M-V": {"dipole_moment_D": 2.0, "mean_polarisability_Å³": 20.2}, "atoms_in_ωB97X-D3(BJ)_Å": "Fe 0.000 0.000 0.000; C 1.164 2.287 1.497; C -0.301 2.682 1.242; C -0.870 1.881 0.080; C -0.092 1.706 -1.109; C 1.257 1.343 -0.875; C 1.602 1.216 0.509; H 1.832 3.162 1.405; H 1.295 1.909 2.522; H -0.388 3.760 1.019; H -0.915 2.504 2.139; H -1.952 1.979 -0.060; H -0.515 1.714 -2.117; H 1.923 1.057 -1.694; H 2.575 0.760 0.725; C -0.377 -0.322 1.705; O -0.605 -0.469 2.817; C 1.067 -1.398 -0.384; O 1.778 -2.263 -0.610; C -1.437 -0.722 -0.808; O -2.373 -1.143 -1.310", "notes_on_the_results": {"doubts": ["The double hybrid lies 0.71 eV outside the other functionals' range for the vertical ionisation energy. Either side may be wrong, as where one determinant describes a species badly."]}, "run_times": ["ωB97X-D3(BJ) relaxations of a neutral species, with its vibrations, and its single points in four functionals and with spin–orbit coupling, and its ions at that structure, its Hartree–Fock orbitals and its dipole in small fields, in PySCF (21 atoms): 1,701 s on 16 vCPUs (AMD EPYC).", "ωB97X-D3(BJ) single points of a neutral and its cation, with the neutral's Hartree–Fock orbitals and G0W0 levels, in PySCF (21 atoms): 735 s on 16 vCPUs (AMD EPYC)."]}